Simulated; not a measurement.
{"material": "a (111) superlattice of rock-salt MgO and BeO, with 3 and 1 planes of cations in turn, stress-free", "wanted": "its energy against competing phases", "series": ["a (hkl) superlattice of rock-salt MgO and BeO, with 3 and 1 planes of cations in turn, stress-free: the layers' plane changes", "a (111) superlattice of rock-salt MgO and BeO, stress-free: the number of planes of each changes", "a (111) superlattice of rock-salt MgO and another oxide, with 3 and 1 planes of cations in turn, stress-free: that oxide changes"], "method": "Plane-wave PAW DFT in VASP 6.6.1 (a patched build, r10), at 0 K and without spin, in a neutral periodic cell, Mg₁₂Be₄O₁₆. It has a cutoff of 600 eV, mostly the GW potentials, a correction for Pulay stress, and 16 k-points, moved a quarter of a step off Γ. The learned potential PET-MAD searched for distortions from 34 shaken starts, and PBEsol relaxed its lowest minimum. Each functional relaxed the atoms and the lattice itself, and went on downhill wherever a vibration at Γ was unstable, alone or with a strain, whose stiffness was taken from the learned potential. So only distortions with this cell's period were tried. PBEsol then relaxed the cell again from the lowest minimum of at least eight more searches, each four times as long as the first and from another seed. None ended in another form of this phase that was clearly lower. Lower forms may remain. Each other phase has its own search and relaxations, in a cell and on a k-mesh of its own. The wurtzite cell had no test of its vibrations in DFT. HSE06's energies are for the r²SCAN+rVV10 structures, as PBEsol's on a fine k-mesh plus the hybrid's change from it on a coarse one.", "definitions": "A formula unit is that of the undoped host, MgO, with its share of any added or missing atoms. Energies have no zero-point or thermal part, and no surfaces. A cell's framework is the bonds of the cations on Mg's sites, up to 1.3 times each one's mean length. The cell counts as its phase while it keeps most of the ideal framework's bonds, gains few others, and keeps roughly its shape, so it may be tilted, distorted, or rebuilt around a dopant. Coordinations are Hoppe's effective ones. Wurtzite includes its flattened form, in which each atom has five bonds. Other compounds of these elements, which weren't tried, may lie lower.", "known_errors": ["Against measurements, where the first method is judged by marks that were set beforehand.", "Whether (Be,Mg)O films grow as rock salt or as wurtzite, in r²SCAN+rVV10, PBEsol, the LDA and HSE06: it's right in 2, 2, 2 and 2 of 2 (mark 100%). That passes.", "No superlattice has a check against measurements.", "No energy of splitting has a check against measurements.", "In four cases, finer k-meshes moved these energies by up to 1.5 meV per formula unit (6% of that difference), and HSE06's by up to 4 meV (1% of that one).", "The learned potential slightly favours polar forms. Of the first 135 cells that were searched again from another seed, two ended lower, by 1 and 4 meV per formula unit. "], "doubts": ["Some of these results are doubtful; see the notes after them."], "a_formula_unit_could_split_into": {"rock-salt MgO": 0.75, "wurtzite BeO": 0.25}, "its energy over the compounds into which it could split, in meV per formula unit": {"r²SCAN+rVV10": 264.8, "PBEsol": 253.3, "LDA": 268.4, "HSE06": 257.2, "methods_agree_on_the_sign": "yes"}, "each_phase_in_r²SCAN+rVV10": {"rock-salt": {"space_group": "C2/m", "a_b_c_A": [4.281, 3.916, 4.281], "volume_per_formula_unit_A3": 17.92, "mean_bond_A_and_coordination": {"Mg": [2.083, 5.7], "Be": [1.621, 3.4]}, "framework's_bonds": {"ideal": 96, "lost": 10, "new": 0}, "largest_shift_from_an_ideal_site_A": 1.07, "HSE06_gap_eV": 6.55}, "rock-salt MgO": {"space_group": "Fm-3m", "a_b_c_A": [4.187, 4.187, 4.187], "volume_per_formula_unit_A3": 18.35, "mean_bond_A_and_coordination": {"Mg": [2.093, 6.0]}, "framework's_bonds": {"ideal": 48, "lost": 0, "new": 0}, "largest_shift_from_an_ideal_site_A": 0.0, "HSE06_gap_eV": 6.66}, "wurtzite BeO": {"space_group": "P6_3mc", "a_b_c_A": [2.691, 2.691, 4.37], "volume_per_formula_unit_A3": 13.7, "mean_bond_A_and_coordination": {"Be": [1.645, 4.0]}, "framework's_bonds": {"ideal": 16, "lost": 0, "new": 0}, "largest_shift_from_an_ideal_site_A": 0.03, "HSE06_gap_eV": 9.6}}, "notes_on_the_results": {"doubts": ["From some starts the learned potential relaxed the rock-salt cell into another structure, which it put about 46 meV per formula unit lower, so that cell is probably only metastable."]}, "run_times": ["a search with the learned potential PET-MAD, 3 runs (8 to 32 atoms): 26 to 140 s each on 16 vCPUs (AMD EPYC).", "PBEsol relaxation in VASP, 4 runs (32 atoms): 75 to 152 s each on 32 vCPUs (AMD EPYC, Intel Xeon).", "PBEsol forces on displaced atoms in VASP, 5 runs (32 atoms): 356 to 485 s each on 32 vCPUs (AMD EPYC, Intel Xeon).", "r²SCAN+rVV10 relaxation in VASP (32 atoms): 395 s on 32 vCPUs (AMD EPYC).", "PBEsol permittivity and Born charges by perturbation theory in VASP, 2 runs (32 atoms): 266 to 291 s each on 32 vCPUs (AMD EPYC).", "r²SCAN+rVV10 forces on displaced atoms in VASP, 4 runs (32 atoms): 457 to 577 s each on 32 vCPUs (AMD EPYC, Intel Xeon).", "r²SCAN+rVV10 relaxation under constant forces in VASP (32 atoms): 350 s on 32 vCPUs (AMD EPYC).", "PBEsol relaxation under constant forces in VASP (32 atoms): 89 s on 32 vCPUs (AMD EPYC).", "LDA relaxation in VASP (32 atoms): 135 s on 32 vCPUs (AMD EPYC).", "LDA forces on displaced atoms in VASP, 2 runs (32 atoms): 83 to 308 s each on 32 vCPUs (AMD EPYC).", "LDA permittivity and Born charges by perturbation theory in VASP (32 atoms): 260 s on 32 vCPUs (Intel Xeon).", "LDA relaxation under constant forces in VASP (32 atoms): 109 s on 32 vCPUs (AMD EPYC).", "a search with the learned potential PET-MAD, 8 runs (32 atoms): 137 to 297 s each on 32 vCPUs (AMD EPYC, Intel Xeon).", "r²SCAN+rVV10 levels on a fine mesh in VASP (32 atoms): 68 s on 32 vCPUs (AMD EPYC).", "PBEsol levels on a fine mesh in VASP, 2 runs (32 atoms): 47 s each on 32 vCPUs (AMD EPYC).", "LDA levels on a fine mesh in VASP (32 atoms): 35 s on 32 vCPUs (Intel Xeon).", "HSE06 single point in VASP, 3 runs (8 to 32 atoms): 30 to 168 s each on 32 vCPUs (AMD EPYC).", "dielectric-dependent hybrid single point in VASP (32 atoms): 174 s on 32 vCPUs (Intel Xeon).", "a relaxation with the learned potential PET-MAD (32 atoms): 36 s on 8 vCPUs (Intel Xeon).", "PBEsol relaxation in VASP, 4 runs (8 to 16 atoms): 9 to 29 s each on 16 vCPUs (AMD EPYC, Intel Xeon).", "PBEsol forces on displaced atoms in VASP (16 atoms): 86 s on 16 vCPUs (AMD EPYC).", "r²SCAN+rVV10 relaxation in VASP, 2 runs (8 to 16 atoms): 57 to 439 s each on 16 vCPUs (AMD EPYC, Intel Xeon).", "PBEsol permittivity and Born charges by perturbation theory in VASP (16 atoms): 111 s on 16 vCPUs (Intel Xeon).", "r²SCAN+rVV10 forces on displaced atoms in VASP (16 atoms): 383 s on 16 vCPUs (AMD EPYC).", "LDA relaxation in VASP, 2 runs (8 to 16 atoms): 5 to 36 s each on 16 vCPUs (Intel Xeon).", "LDA forces on displaced atoms in VASP (16 atoms): 42 s on 16 vCPUs (AMD EPYC).", "PBEsol levels on a fine mesh in VASP, 2 runs (8 to 16 atoms): 25 to 38 s each on 16 vCPUs (AMD EPYC, Intel Xeon)."]}